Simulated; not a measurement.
{"formula": "Ca3UN4", "space_group": "P2/c", "property": "relaxed structure and formation energy", "method": {"name": "r²SCAN", "program": "dft", "known_error": "On compounds of Pa to Cm in our tests, with or without rVV10, it missed over 50 measured formation enthalpies by 0.07 to 0.08 eV per atom and 147 volumes by 2.2% on average. Its competing phases and elements may have used any of our builds. Put on one zero, their energies agreed within 0.13 meV per atom in nine of ten, but about one magnetic run in fifty ended in another state."}, "notes": ["A learned potential took the relaxation's first steps, and DFT finished it. No distortion of lower symmetry was looked for, except any that an order of spins or orbitals brings, so the crystal may be unstable against one.", "The values with spin–orbit coupling rest on a further run, with no atom moved. All the others leave it out. With Pa to Cm we haven't tested the coupling's effect on the formation energy against measurement, and it can differ much between functionals and between programs.", "The hull is built from a list of measured and predicted phases of these elements, in the same method. Most of those were relaxed by a learned potential and then loosely by DFT, which in a few left the potential's cell as it was.", "In our tests the cohesive energies of Th to Cm missed by up to 1 eV per atom.", "A label such as Ca1 counts that element's sites, in the structure's order.", "The formation energy is relative to fcc Ca, α-U and N₂ molecules.", "In our tests against measurement, r²SCAN bound U₂N₃ too strongly, by 0.12 to 0.15 eV per atom, though it had UN's formation energy right.", "Uranium has no stable isotope, so this crystal is radioactive.", "The gap in r²SCAN is typically 20 to 30% too narrow, by our tests.", "With spin–orbit coupling a gap in r²SCAN is usually too narrow, so it needn't be nearer the real one than the gap without."], "structure": {"cell": {"a": 6.047, "b": 6.913, "c": 6.064, "beta": 110.71}, "sites": [["Ca", "2e", 0, 0.118, 0.25], ["Ca", "2e", 0, 0.6257, 0.25], ["Ca", "2f", 0.5, 0.8762, 0.25], ["U", "2f", 0.5, 0.3702, 0.25], ["N", "4g", 0.2673, 0.1529, 0.034], ["N", "4g", 0.2939, 0.4007, 0.5027]], "relaxed_in": "r²SCAN", "before_relaxation": {"source": "a guess, made by putting other elements into another crystal's structure, and relaxing or resizing it with learned potentials", "space_group": "P2/c", "cell": {"a": 6.069, "b": 6.951, "c": 6.087, "beta": 110.61}, "sites": [["Ca", "2e", 0, 0.1186, 0.25], ["Ca", "2e", 0, 0.6261, 0.25], ["Ca", "2f", 0.5, 0.8762, 0.25], ["U", "2f", 0.5, 0.3707, 0.25], ["N", "4g", 0.2686, 0.1541, 0.0346], ["N", "4g", 0.2955, 0.4014, 0.5019]]}}, "values": {"formation_energy_eV_per_atom": -1.511, "energy_above_hull_meV_per_atom": 0, "cohesive_energy_eV_per_atom": 5.37, "band_gap_eV": 1.62, "gap_is_direct": false, "least_direct_gap_eV": 1.65, "density_g_per_cm3": 5.8, "volume_Å3_per_atom": 14.82, "magnetic_order": "none", "formation_energy_with_spin_orbit_eV_per_atom": -1.538, "band_gap_with_spin_orbit_eV": 1.4, "least_direct_gap_with_spin_orbit_eV": 1.44, "dimensions_of_bonding": 3, "is_polar": false, "nearest_neighbours_Å": {"U–N": 2.16, "Ca–N": 2.43}, "neighbours": {"Ca1": "6 N (2 at 2.43, 2 at 2.67 and 2 at 2.72 Å) [CaN₆ octahedron, uneven bonds, angles 79 to 95°]", "Ca2": "6 N (2 at 2.44, 2 at 2.45 and 2 at 2.71 Å) [CaN₆ octahedron, uneven bonds, angles 79 to 102°]", "Ca3": "6 N (2 at 2.46, 2 at 2.48 and 2 at 2.59 Å) [CaN₆ octahedron, angles 78 to 102°]", "U": "6 N (2 at 2.16, 2 at 2.23 and 2 at 2.30 Å) [UN₆ octahedron, angles 78 to 94°]", "N1": "1 U at 2.16 Å and 5 Ca at 2.43 to 2.67 Å", "N2": "2 U at 2.23 and 2.30 Å and 4 Ca at 2.45 to 2.72 Å"}, "shortest_distances_of_other_pairs_Å": {"Ca–Ca": 3.4, "Ca–U": 3.41, "U–U": 3.52}, "lowest_mixture_of_other_formulas": [{"formula": "Ca2UN3", "space_group": "Fddd", "share_of_atoms": 0.562, "formation_energy_eV_per_atom": -1.584, "structure_is_by_analogy": true}, {"formula": "Ca5UN5", "space_group": "C2/m", "share_of_atoms": 0.344, "formation_energy_eV_per_atom": -1.326, "structure_is_from": "Alexandria"}, {"formula": "CaN2", "space_group": "I4/mmm", "share_of_atoms": 0.094, "formation_energy_eV_per_atom": -0.648, "structure_is_from": "the Materials Project"}], "energy_above_that_mixture_meV_per_atom": -103}, "notes_on_the_results": {"notes": ["Through its 6 N, Ca1 shares edges with 10 Ca and 2 U, and corners with 2 Ca (Ca–N–Ca 167°) and 4 U. Through its 6 N, Ca2 shares edges with 8 Ca and 4 U, and corners with 4 Ca (Ca–N–Ca 165 to 167°) and 2 U. Through its 6 N, Ca3 shares edges with 8 Ca and 4 U, and corners with 6 Ca (Ca–N–Ca 165 to 167°). Through its 6 N, U shares edges with 10 Ca and 2 U, and corners with 6 Ca.", "Another structure of this formula, one from the Materials Project in space group I4/mmm, lies 12 meV per atom above the crystal.", "The relaxed crystal is itself among the listed phases, one built by analogy with a form of Ca₃NpN₄.", "No moments survive from a start with parallel spins.", "The band gap is indirect, from a point near k = (0.48, 0.5, −0.24) to the zone-boundary point k = (0.5, 0.5, 0). At their nearest, the two edges' k-points lie 0.28 Å⁻¹ apart. The least direct gap lies at the zone-boundary point k = (0.5, 0.5, 0). Here k is in the reciprocal axes of the conventional cell."]}, "run_times": {"relaxation_and_ground_state": ["The learned potential PET-OMat, first guess at the structure, which DFT may not use (16 atoms): 9 s on 4 vCPUs (AMD EPYC).", "r²SCAN single point, 2 runs (16 atoms): 17 s (36 k-points) and 25 s (40 k-points, spin-polarised) on 4 vCPUs (Intel Xeon).", "r²SCAN single point (16 atoms, 180 k-points): 17 s on 16 vCPUs (Intel Xeon).", "r²SCAN relaxation (16 atoms, 40 k-points, 7 steps): 28 s on 16 vCPUs (Intel Xeon).", "r²SCAN single point with band energies (16 atoms, 40 k-points, bands at 110 k-points): 13 s on 16 vCPUs (Intel Xeon).", "r²SCAN single point with band energies, 2 runs (16 atoms, 40 k-points): 24 s (bands at 28 k-points) and 24 s (bands at 22 k-points) on 4 vCPUs (Intel Xeon).", "r²SCAN+SOC single point with band energies, 2 runs (16 atoms, 36 k-points): 9 s (with a search for the band edges over many further k-points) and 14 s (bands at 15 k-points) on 16 vCPUs.", "Together these used 28 vCPU-minutes."]}}